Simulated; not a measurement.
{"formula": "P3BrCl14", "space_group": "I4/m", "property": "relaxed structure and formation energy", "method": {"name": "r²SCAN+rVV10", "program": "dft", "known_error": "On crystals of molecules or chains in our tests, it missed measured formation enthalpies by 0.07 eV per atom and volumes by 3% on average. Its competing phases and elements may have used any of our builds. Put on one zero, their energies agreed within 0.13 meV per atom in nine of ten, but about one magnetic run in fifty ended in another state."}, "notes": ["The hull is built from a list of measured and predicted phases of these elements, in the same method. Most of those were relaxed by a learned potential and then loosely by DFT, which in a few left the potential's cell as it was.", "The cohesive energy is relative to free atoms, and not to free molecules.", "A label such as P1 counts that element's sites, in the structure's order.", "In a crystal of molecules, the gap in r²SCAN+rVV10 was typically 35 to 45% narrower than by G₀W₀ in our tests."], "values": {"formation_energy_eV_per_atom": -0.801, "energy_above_hull_meV_per_atom": 0, "cohesive_energy_eV_per_atom": 2.49, "band_gap_eV": 2.14, "gap_is_direct": false, "least_direct_gap_eV": 2.24, "density_g_per_cm3": 2.45, "volume_Å3_per_atom": 25.17, "magnetic_order": "none", "dimensions_of_bonding": 0, "is_polar": false, "nearest_neighbours_Å": {"P–Cl": 1.96, "Br–Cl": 3.4}, "neighbours": {"P1": "6 Cl (2 at 2.14 and 4 at 2.16 Å)", "P2": "4 Cl at 1.96 Å", "Br": "8 Cl at 3.40 Å [BrCl₈ cube]", "Cl1": "1 P at 2.14 Å", "Cl2": "1 P at 2.16 Å", "Cl3": "1 P at 1.96 Å"}, "lowest_mixture_of_other_formulas": [{"formula": "PCl5", "space_group": "C2/m", "share_of_atoms": 0.933, "formation_energy_eV_per_atom": -0.825, "structure_is_from": "the Materials Project"}, {"formula": "PBr5", "space_group": "Pbcm", "share_of_atoms": 0.067, "formation_energy_eV_per_atom": -0.347, "structure_is_from": "the Materials Project"}], "energy_above_that_mixture_meV_per_atom": -8}, "structure": {"cell": {"a": 8.669, "c": 12.055}, "sites": [["P", "2a", 0, 0, 0], ["P", "4d", 0, 0.5, 0.25], ["Br", "2b", 0, 0, 0.5], ["Cl", "4e", 0, 0, 0.1776], ["Cl", "8h", 0.1083, 0.2248, 0], ["Cl", "16i", 0.0503, 0.3221, 0.3434]], "relaxed_in": "r²SCAN+rVV10", "before_relaxation": {"source": "a calculated one from the Materials Project", "space_group": "I4", "cell": {"a": 9.054, "c": 12.707}, "sites": [["P", "2a", 0, 0, 0], ["P", "4b", 0, 0.5, 0.2475], ["Br", "2a", 0, 0, 0.4959], ["Cl", "2a", 0, 0, 0.1701], ["Cl", "2a", 0, 0, 0.8298], ["Cl", "8c", 0.036, 0.3257, 0.3368], ["Cl", "8c", 0.0356, 0.3257, 0.658], ["Cl", "8c", 0.1127, 0.2117, 1]]}}, "notes_on_the_results": {"notes": ["DFT reaches this structure both by itself and after a learned potential has taken the relaxation's first steps. No distortion of lower symmetry was looked for, except any that an order of spins or orbitals brings, so the crystal may be unstable against one.", "The crystal's relaxation began in space group I4 with 18 atoms in the primitive cell, and ended within 0.03 Å of the higher symmetry of space group I4/m.", "The strongest bonds, judged by their lengths, form separate PCl₆ and PCl₄ groups and single Br atoms, and the shortest contact between those is Br–Cl at 3.40 Å.", "The formation energy is relative to black P (measured enthalpies usually start from red P or else from white P, which lies higher), solid Br₂ and Cl₂ molecules.", "The PCl₅ in the mixture lies 8 meV per atom below a measured form, which is in space group P4/n (COD 1538496).", "No other structure of this formula was found to lie lower.", "No moments survive from a start with parallel spins.", "The band gap is indirect, from the zone-boundary point k = (0.5, 0, 0.5) to Γ. The least direct gap lies at Γ. Here k is in the reciprocal axes of the conventional cell."]}, "run_times": {"relaxation_and_ground_state": ["r²SCAN+rVV10 single point, 2 runs (18 atoms, spin-polarised): 31 s (16 k-points) and 32 s (3×3×3 k-mesh) on 4 vCPUs (Intel Xeon).", "r²SCAN+rVV10 relaxation, 3 runs (18 atoms): from 15 s (108 k-points, 2 steps) to 23 s (3×3×3 k-mesh, 8 steps) on 16 vCPUs (Intel Xeon), summing to 57 s.", "r²SCAN+rVV10 single point with band energies, 3 runs (18 atoms, 3×3×3 k-mesh): from 8 s (bands at 44 k-points) to 17 s (bands at 53 k-points) on 16 vCPUs (Intel Xeon), summing to 36 s.", "Together these used 29 vCPU-minutes."]}}